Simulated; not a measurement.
{"formula": "Sc2CoIr3Si4", "space_group": "P-4m2", "property": "optical response and colour of a metal", "method": {"name": "r²SCAN", "program": "dft", "known_error": "In our tests on 21 metals, its reflectance near 633 nm missed the measured one by 4 percentage points in the median, but by 19 to 28 in copper, TiN and AuAl₂, and in an earlier test by 38 in VN."}, "notes": ["The spectrum is that of independent particles, without local fields or spin–orbit coupling. The free electrons' damping isn't calculated, but taken as 0.1 eV. The transitions between bands are smeared by 0.1 eV, and their lifetimes, which would smooth peaks and dips, are left out.", "A reflectance is a flat surface's at normal incidence, and the colour is that of its mirror reflection in daylight. They and ε are means over polarisations. The film is free-standing and has that mean ε, and the sunlight is AM1.5G. The sphere is far smaller than the wavelength, and a value for a range is a mean over photon energy.", "The lowest plasmon is taken as the first energy at which ε₁ rises through zero with an ε₂ under 2, or under 5 if that zero is sharp. The strongest peak of energy loss can lie far higher. Over 8 eV ε₁ often grazes zero, so the plasmon can be many eV wide, and another zero could have counted. Its energy hasn't been tested against measurement.", "The remaining notes are on the crystal's structure and ground state.", "r²SCAN puts the magnetic metals Cr, Fe and Co too low in energy beside many of their compounds, so one that has been made can seem unstable, most of all where that element is among its competing phases."], "values": {"unscreened_plasma_energy_of_free_electrons_eV": 3.83, "least_unscreened_plasma_energy_over_polarisations_eV": 2.59, "polarisation_of_plasmon_and_onset": "across c", "lowest_plasmon_eV": 20.53, "interband_onset_eV": null, "reflectance_percent": {"450 nm": 48, "550 nm": 50, "633 nm": 51, "650 nm": 53}, "permittivity_at_633_nm": {"ε1": -1.3, "ε2": 15}, "interband_ε2": {"0.5 eV": 63, "0.75 eV": 58, "1 eV": 33, "1.25 eV": 34, "1.5 eV": 22, "2 eV": 15, "3 eV": 13, "5 eV": 7.0}, "plasmonic_quality_−ε1/ε2_at_633_nm": 0.08, "colour_CIELAB": {"L*": 76, "a*": 0, "b*": 2, "C*": 2}, "sunlight_absorbed_by_an_opaque_piece_percent": 42, "daylight_through_a_10_nm_film_percent": 29, "width_of_hyperbolic_range_eV": 0.0, "absorption_of_a_small_sphere_in_water_um2_per_um3": {"400 to 700 nm": 17, "700 to 1350 nm": 5.5}, "mean_interband_ε2_from_800_to_2500_nm": 40}, "structure": {"cell": {"a": 3.913, "c": 9.988}, "sites": [["Sc", "2g", 0, 0.5, 0.2394], ["Co", "1a", 0, 0, 0], ["Ir", "1b", 0.5, 0.5, 0], ["Ir", "2g", 0, 0.5, 0.6376], ["Si", "1c", 0.5, 0.5, 0.5], ["Si", "1d", 0, 0, 0.5], ["Si", "2g", 0, 0.5, 0.872]], "relaxed_in": "r²SCAN", "starting_structure": "a calculated one from the Alexandria database"}, "ground_state": {"method": "r²SCAN", "program": "dft", "energy_above_hull_meV_per_atom": 71, "magnetic_order": "none"}, "notes_on_the_results": {"notes": ["The free electrons' plasma energy is 3.83 eV (4.3 across c and 2.6 along c). The plasmon is given for light polarised across c, where the crystal conducts best. That polarisation's ε₁ first rises through zero at 1.04 eV, but with an ε₂ of 24 that is too damped to count as a plasmon. The lowest zero that is sharp, or has little loss, is the plasmon at 20.53 eV.", "For light polarised across c, the ε₂ of the transitions between bands is already over 1 at 0.3 eV, the lowest energy that is looked at, so no onset is given. A clear window, in which it stays under 1 just above the plasmon, is looked for only where the plasmon lies under 5 eV.", "At 633 nm, by axis, ε is 1.2 + 15i across c and −6.1 + 16i along c. Depending on the polarisation, it reflects 48% across c and 59% along c, a contrast of 11 points.", "The absorption of a small sphere of it in water has no strong, clear peak between 0.5 and 5 eV, but rises to 61 μm² per μm³ by 5 eV. The sphere's plasmon needs ε₁ near −3.5 and a small ε₂.", "From 3.74 eV to 5.11 eV, ε₁ is negative for one polarisation and positive for another, and that is the widest of several such stretches. But to count as hyperbolic it has to be larger in size than ε₂ in both, and no such range is 0.05 eV wide. Within that stretch it comes nearest at 4.40 eV, where ε is 2.2 + 8.3i across c and −3.1 + 9.3i along c."]}, "run_times": {"this_property": ["r²SCAN single point with independent-particle optics (10 atoms, 384 k-points, 192-point k-mesh for the optics, 133 bands, k·p interpolation between the k-points): 95 s on 4 vCPUs (Intel Xeon)."]}}